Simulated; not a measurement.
{"formula": "Rb4NaZn3F12", "space_group": "Im-3m", "property": "Bader charges", "method": {"name": "r²SCAN, with Bader's analysis of the density", "program": "our DFT code", "known_error": "In our tests on over 100 crystals, our DFT code's and VASP's mean charges of an element differed by 0.01 e in the median, and by about 0.3 e at most, in perchlorates, where our DFT code's match a calculation with all the electrons."}, "notes": ["A Bader charge is not an oxidation state: in a salt it's usually smaller, and in an alloy it also counts how the atoms share the space.", "Our own script averages the atoms' charges, and gives any maximum of the density on a bond between two like atoms of a non-metal or metalloid to those atoms.", "Electrons between the atoms, as in an electride, count as an atom's unless the density has a maximum there.", "The remaining notes are on the crystal's structure and ground state.", "Without a U, r²SCAN can turn an insulating oxide or halide with moments into a metal.", "r²SCAN can give a metal moments that are too large, or that the real one lacks, and can choose the wrong order."], "caution": "The crystal's structure or ground state is in some doubt; see the notes after the results.", "values": {"mean_charges_e": {"Rb": 0.9, "Na": 0.9, "Zn": 1.59, "F": -0.77}, "mean_basin_volumes_Å3": {"Rb": 22.3, "Na": 7.7, "Zn": 8.1, "F": 13.8}}, "structure": {"cell": {"a": 8.307}, "sites": [["Rb", "8c", 0.25, 0.25, 0.25], ["Na", "2a", 0, 0, 0], ["Zn", "6b", 0, 0.5, 0.5], ["F", "12d", 0.25, 0, 0.5], ["F", "12e", 0.2715, 0, 0]], "relaxed_in": "r²SCAN", "starting_structure": "a calculated one from the Alexandria database"}, "ground_state": {"method": "r²SCAN", "program": "our DFT code", "energy_above_hull_meV_per_atom": 0, "magnetic_order": "ferromagnetic", "kind_of_order_is_decided_in_this_method": false}, "notes_on_the_results": {"notes": ["The remaining notes are on the crystal's structure and ground state.", "The ground state's Fermi level lies about 0.2 eV below a gap of about 5.8 eV, with 1 hole between them for every 20 atoms. A functional without exact exchange, or a high symmetry, can spread out a carrier that the real crystal traps."]}, "run_times": {"this_property": ["Our DFT code, r²SCAN single point with Bader charges (20 atoms, 7×7×7 k-mesh, spin-polarised): 13 s on 16 vCPUs (AMD EPYC)."]}}